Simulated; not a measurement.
{"series": "Responses to fields and strains: AlN with n Zn on cation sites and n Hf on cation sites, in a cell of 48 formula units, as a film at -2% strain", "what_changes": "the number n", "about": "These values are gathered from the members' own records, and the series may have further members that aren't given here. A pair of members is compared in the methods that have both. The methods disagree on it if two put it in opposite orders, each by more than any stated margin, and it's otherwise too close to tell if one is within that margin. Signs are counted likewise. A percentage is null where the mean size is within the margin. Agreement between methods doesn't show that they're right.", "quantities": [{"quantity": "the wurtzite phase's static permittivity along c", "methods_and_checks": ["DFT, for one domain at 0 K, from structures that the learned potential PET-MAD proposed. Each functional has its own relaxations. Against measurements, the static permittivity of stress-free cells in r²SCAN+rVV10 had errors of −35 to +15% (9 values) in AlN and its alloys."], "members": [{"member": "n = 0 (Al48N48)", "r²SCAN+rVV10": 8.81, "r²SCAN": 8.84, "PBEsol": 9.41, "LDA": 9.16}, {"member": "n = 4 (Al40Zn4Hf4N48)", "r²SCAN+rVV10": 10.76, "r²SCAN": 10.83, "PBEsol": 11.52, "LDA": 11.2}, {"member": "n = 8 (Al32Zn8Hf8N48)", "r²SCAN+rVV10": 11.97, "r²SCAN": 11.99, "PBEsol": 12.8, "LDA": 12.59}], "agreement": {"margin": 0.05, "all methods": {"on_each_member's_sign": {"agree": 3, "disagree": 0}, "on_each_pair's_order": {"agree": 3, "disagree": 0}}, "r²SCAN against r²SCAN+rVV10": {"on_each_member's_sign": {"agree": 3, "disagree": 0}, "on_each_pair's_order": {"agree": 3, "disagree": 0}, "mean_difference": 0.04, "mean_absolute_difference_as_percent_of_the_mean_size": 0.4, "mean_absolute_difference_in_changes_between_members_as_percent_of_their_mean_size": 1.6}, "PBEsol against r²SCAN+rVV10": {"on_each_member's_sign": {"agree": 3, "disagree": 0}, "on_each_pair's_order": {"agree": 3, "disagree": 0}, "mean_difference": 0.73, "mean_absolute_difference_as_percent_of_the_mean_size": 6.9, "mean_absolute_difference_in_changes_between_members_as_percent_of_their_mean_size": 7.3}, "LDA against r²SCAN+rVV10": {"on_each_member's_sign": {"agree": 3, "disagree": 0}, "on_each_pair's_order": {"agree": 3, "disagree": 0}, "mean_difference": 0.47, "mean_absolute_difference_as_percent_of_the_mean_size": 4.5, "mean_absolute_difference_in_changes_between_members_as_percent_of_their_mean_size": 8.5}}}, {"quantity": "the wurtzite phase's e33, in C/m²", "methods_and_checks": ["DFT, for one domain at 0 K, from structures that the learned potential PET-MAD proposed. Each functional has its own relaxations. Against measurements, the constants e of stress-free cells in r²SCAN+rVV10 had errors of −13 to +24% (14 values) in AlN and its alloys."], "members": [{"member": "n = 0 (Al48N48)", "r²SCAN+rVV10": 1.18, "r²SCAN": 1.13, "PBEsol": 1.24, "LDA": 1.3}, {"member": "n = 4 (Al40Zn4Hf4N48)", "r²SCAN+rVV10": 1.4, "r²SCAN": 1.35, "PBEsol": 1.48, "LDA": 1.55}, {"member": "n = 8 (Al32Zn8Hf8N48)", "r²SCAN+rVV10": 1.62, "r²SCAN": 1.54, "PBEsol": 1.7, "LDA": 1.81}], "agreement": {"margin": 0.015, "all methods": {"on_each_member's_sign": {"agree": 3, "disagree": 0}, "on_each_pair's_order": {"agree": 3, "disagree": 0}}, "r²SCAN against r²SCAN+rVV10": {"on_each_member's_sign": {"agree": 3, "disagree": 0}, "on_each_pair's_order": {"agree": 3, "disagree": 0}, "mean_difference": -0.06, "mean_absolute_difference_as_percent_of_the_mean_size": 4.3, "mean_absolute_difference_in_changes_between_members_as_percent_of_their_mean_size": 6.8}, "PBEsol against r²SCAN+rVV10": {"on_each_member's_sign": {"agree": 3, "disagree": 0}, "on_each_pair's_order": {"agree": 3, "disagree": 0}, "mean_difference": 0.0733, "mean_absolute_difference_as_percent_of_the_mean_size": 5.2, "mean_absolute_difference_in_changes_between_members_as_percent_of_their_mean_size": 4.5}, "LDA against r²SCAN+rVV10": {"on_each_member's_sign": {"agree": 3, "disagree": 0}, "on_each_pair's_order": {"agree": 3, "disagree": 0}, "mean_difference": 0.153, "mean_absolute_difference_as_percent_of_the_mean_size": 11.0, "mean_absolute_difference_in_changes_between_members_as_percent_of_their_mean_size": 15.9}}}, {"quantity": "the wurtzite phase's d33 with its plane clamped, in pm/V", "methods_and_checks": ["DFT, for one domain at 0 K, from structures that the learned potential PET-MAD proposed. Each functional has its own relaxations. Against measurements, the constants d of stress-free cells in r²SCAN+rVV10 had errors of −22 to +28% (9 values) in AlN and its alloys."], "members": [{"member": "n = 0 (Al48N48)", "r²SCAN+rVV10": 2.65, "r²SCAN": 2.56, "PBEsol": 3.0, "LDA": 3.0}, {"member": "n = 4 (Al40Zn4Hf4N48)", "r²SCAN+rVV10": 3.72, "r²SCAN": 3.6, "PBEsol": 4.25, "LDA": 4.25}, {"member": "n = 8 (Al32Zn8Hf8N48)", "r²SCAN+rVV10": 5.18, "r²SCAN": 4.92, "PBEsol": 5.86, "LDA": 5.93}], "agreement": {"margin": 0.05, "all methods": {"on_each_member's_sign": {"agree": 3, "disagree": 0}, "on_each_pair's_order": {"agree": 3, "disagree": 0}}, "r²SCAN against r²SCAN+rVV10": {"on_each_member's_sign": {"agree": 3, "disagree": 0}, "on_each_pair's_order": {"agree": 3, "disagree": 0}, "mean_difference": -0.157, "mean_absolute_difference_as_percent_of_the_mean_size": 4.1, "mean_absolute_difference_in_changes_between_members_as_percent_of_their_mean_size": 6.7}, "PBEsol against r²SCAN+rVV10": {"on_each_member's_sign": {"agree": 3, "disagree": 0}, "on_each_pair's_order": {"agree": 3, "disagree": 0}, "mean_difference": 0.52, "mean_absolute_difference_as_percent_of_the_mean_size": 13.5, "mean_absolute_difference_in_changes_between_members_as_percent_of_their_mean_size": 13.0}, "LDA against r²SCAN+rVV10": {"on_each_member's_sign": {"agree": 3, "disagree": 0}, "on_each_pair's_order": {"agree": 3, "disagree": 0}, "mean_difference": 0.543, "mean_absolute_difference_as_percent_of_the_mean_size": 14.1, "mean_absolute_difference_in_changes_between_members_as_percent_of_their_mean_size": 15.8}}}, {"quantity": "the wurtzite phase's thickness coupling kt², in %", "methods_and_checks": ["DFT, for one domain at 0 K, from structures that the learned potential PET-MAD proposed. Each functional has its own relaxations. Against measurements, the coupling of stress-free cells in r²SCAN+rVV10 had errors of −4 to +94% (7 values) in AlN and its alloys."], "members": [{"member": "n = 0 (Al48N48)", "r²SCAN+rVV10": 3.9, "r²SCAN": 3.6, "PBEsol": 4.3, "LDA": 4.6}, {"member": "n = 4 (Al40Zn4Hf4N48)", "r²SCAN+rVV10": 5.2, "r²SCAN": 4.8, "PBEsol": 5.8, "LDA": 6.2}, {"member": "n = 8 (Al32Zn8Hf8N48)", "r²SCAN+rVV10": 7.4, "r²SCAN": 6.7, "PBEsol": 8.1, "LDA": 8.8}], "agreement": {"margin": 0.15, "all methods": {"on_each_member's_sign": {"agree": 3, "disagree": 0}, "on_each_pair's_order": {"agree": 3, "disagree": 0}}, "r²SCAN against r²SCAN+rVV10": {"on_each_member's_sign": {"agree": 3, "disagree": 0}, "on_each_pair's_order": {"agree": 3, "disagree": 0}, "mean_difference": -0.467, "mean_absolute_difference_as_percent_of_the_mean_size": 8.5, "mean_absolute_difference_in_changes_between_members_as_percent_of_their_mean_size": 11.4}, "PBEsol against r²SCAN+rVV10": {"on_each_member's_sign": {"agree": 3, "disagree": 0}, "on_each_pair's_order": {"agree": 3, "disagree": 0}, "mean_difference": 0.567, "mean_absolute_difference_as_percent_of_the_mean_size": 10.3, "mean_absolute_difference_in_changes_between_members_as_percent_of_their_mean_size": 8.6}, "LDA against r²SCAN+rVV10": {"on_each_member's_sign": {"agree": 3, "disagree": 0}, "on_each_pair's_order": {"agree": 3, "disagree": 0}, "mean_difference": 1.03, "mean_absolute_difference_as_percent_of_the_mean_size": 18.8, "mean_absolute_difference_in_changes_between_members_as_percent_of_their_mean_size": 20.0}}}, {"quantity": "the wurtzite phase's C33, in GPa", "methods_and_checks": ["DFT, for one domain at 0 K, from structures that the learned potential PET-MAD proposed. Each functional has its own relaxations. Against measurements, the stiffness of stress-free cells in r²SCAN+rVV10 had errors of −16 to +14% (19 values) in AlN and its alloys."], "members": [{"member": "n = 0 (Al48N48)", "r²SCAN+rVV10": 444.0, "r²SCAN": 443.0, "PBEsol": 412.0, "LDA": 432.0}, {"member": "n = 4 (Al40Zn4Hf4N48)", "r²SCAN+rVV10": 376.0, "r²SCAN": 374.0, "PBEsol": 348.0, "LDA": 366.0}, {"member": "n = 8 (Al32Zn8Hf8N48)", "r²SCAN+rVV10": 313.0, "r²SCAN": 312.0, "PBEsol": 290.0, "LDA": 305.0}], "agreement": {"margin": 1.5, "all methods": {"on_each_member's_sign": {"agree": 3, "disagree": 0}, "on_each_pair's_order": {"agree": 3, "disagree": 0}}, "r²SCAN against r²SCAN+rVV10": {"on_each_member's_sign": {"agree": 3, "disagree": 0}, "on_each_pair's_order": {"agree": 3, "disagree": 0}, "mean_difference": -1.33, "mean_absolute_difference_as_percent_of_the_mean_size": 0.4, "mean_absolute_difference_in_changes_between_members_as_percent_of_their_mean_size": 0.8}, "PBEsol against r²SCAN+rVV10": {"on_each_member's_sign": {"agree": 3, "disagree": 0}, "on_each_pair's_order": {"agree": 3, "disagree": 0}, "mean_difference": -27.7, "mean_absolute_difference_as_percent_of_the_mean_size": 7.3, "mean_absolute_difference_in_changes_between_members_as_percent_of_their_mean_size": 6.9}, "LDA against r²SCAN+rVV10": {"on_each_member's_sign": {"agree": 3, "disagree": 0}, "on_each_pair's_order": {"agree": 3, "disagree": 0}, "mean_difference": -10.0, "mean_absolute_difference_as_percent_of_the_mean_size": 2.6, "mean_absolute_difference_in_changes_between_members_as_percent_of_their_mean_size": 3.1}}}]}